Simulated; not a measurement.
{"formula": "VSe2", "space_group": "R-3m", "property": "Bader charges", "method": {"name": "r²SCAN+rVV10, with Bader's analysis of the density", "program": "our DFT code", "known_error": "In our tests on over 100 crystals, our DFT code's and VASP's mean charges of an element differed by 0.01 e in the median, and by about 0.3 e at most, in perchlorates, where our DFT code's match a calculation with all the electrons."}, "notes": ["A Bader charge is not an oxidation state: in a salt it's usually smaller, and in an alloy it also counts how the atoms share the space.", "Our own script averages the atoms' charges, and gives any maximum of the density on a bond between two like atoms of a non-metal or metalloid to those atoms.", "Electrons between the atoms, as in an electride, count as an atom's unless the density has a maximum there.", "The remaining notes are on the crystal's structure and ground state.", "Without a U, r²SCAN+rVV10 can turn an insulating sulfide or selenide with moments into a metal, as r²SCAN did GaV₄S₈ in our tests, though most such metals had no gap in HSE06 either.", "r²SCAN+rVV10 can give a metal moments that are too large, or that the real one lacks, and can choose the wrong order."], "caution": "The crystal's structure or ground state is in some doubt; see the notes after the results.", "values": {"mean_charges_e": {"V": 1.4, "Se": -0.7}, "mean_basin_volumes_Å3": {"V": 9.7, "Se": 26.6}}, "structure": {"cell": {"a": 3.397, "c": 18.897}, "sites": [["V", "3a", 0, 0, 0], ["Se", "6c", 0, 0, 0.252]], "relaxed_in": "r²SCAN+rVV10", "starting_structure": "a calculated one from the Alexandria database"}, "ground_state": {"method": "r²SCAN+rVV10", "program": "our DFT code", "energy_above_hull_meV_per_atom": 17, "magnetic_order": "ferromagnetic", "kind_of_order_is_decided_in_this_method": false}, "notes_on_the_results": {"notes": ["The remaining notes are on the crystal's structure and ground state.", "Another structure of this formula, one built by analogy with a form of TaSe₂, in space group R3m, lies 11 meV per atom below the crystal.", "Another structure of this formula, one from the Materials Project in space group P-3m1, lies 6 meV per atom below the crystal.", "The magnetic order is undecided, since the lowest states are too close to rank with confidence."]}, "run_times": {"this_property": ["Our DFT code, r²SCAN+rVV10 single point with Bader charges (3 atoms, 4,800 k-points, spin-polarised): 30 s on 16 vCPUs (Intel Xeon)."]}}